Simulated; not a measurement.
{"formula": "SrMgAg2Au4", "space_group": "R-3m", "property": "Bader charges", "method": {"name": "r²SCAN, with Bader's analysis of the density", "program": "our DFT code", "known_error": "In our tests on over 100 crystals, our DFT code's and VASP's mean charges of an element differed by 0.01 e in the median, and by about 0.3 e at most, in perchlorates, where our DFT code's match a calculation with all the electrons."}, "notes": ["Sites are numbered by element in the order of the structure's list, and are given only where an element's atoms differ by 0.05 e or more.", "A Bader charge is not an oxidation state: in a salt it's usually smaller, and in an alloy it also counts how the atoms share the space.", "Our own script averages the atoms' charges, and gives any maximum of the density on a bond between two like atoms of a non-metal or metalloid to those atoms.", "Electrons between the atoms, as in an electride, count as an atom's unless the density has a maximum there.", "The values leave out spin–orbit coupling."], "values": {"mean_charges_e": {"Sr": 1.45, "Mg": 1.64, "Ag": 0.06, "Au": -0.8}, "charges_of_unlike_sites_e": {"Au1": -0.74, "Au2": -0.86}, "mean_basin_volumes_Å3": {"Sr": 18.7, "Mg": 5.8, "Ag": 18.9, "Au": 26.0}}, "structure": {"cell": {"a": 4.668, "c": 26.431}, "sites": [["Sr", "3a", 0, 0, 0], ["Mg", "3b", 0, 0, 0.5], ["Ag", "6c", 0, 0, 0.2399], ["Au", "6c", 0, 0, 0.1283], ["Au", "6c", 0, 0, 0.3994]], "relaxed_in": "r²SCAN", "starting_structure": "a calculated one from the Alexandria database"}, "ground_state": {"method": "r²SCAN", "program": "our DFT code", "energy_above_hull_meV_per_atom": 97, "magnetic_order": "none"}, "run_times": {"this_property": ["Our DFT code, r²SCAN single point with Bader charges (8 atoms, 578 k-points): 25 s on 4 vCPUs (Intel Xeon)."]}}